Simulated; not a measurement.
{"title": "SiH₃* → SiH₃(g), at a surface C atom on otherwise H-covered diamond(001)-2×1", "sort": "desorption of a radical", "process": "epitaxy on diamond from the vapour, or its doping, pretreatment or contamination", "equation": "SiH₃* → SiH₃(g)", "surface": "H-covered diamond(001)-2×1: rows of dimers, eight to a cell. Each dangling bond bears H, except at the reacting site. The site is the two atoms of one dimer (C and C), of which the first bears SiH₃ and the second H. The step takes place at the first of those two atoms. In the equation, * marks a group on the surface.", "series": [{"series": "desorption of a radical, as the reaction changes (crystal: diamond; face: (001)-2×1; cover of the other sites: H; other atom's group: H; at a surface C atom)", "what_changes": "the reaction", "here": "SiH₃* → SiH₃(g)"}, {"series": "desorption of a radical, as the crystal changes (reaction: SiH₃* → SiH₃(g); face: (001)-2×1; cover of the other sites: H; other atom's group: H)", "what_changes": "the crystal", "here": "diamond, at a surface C atom"}, {"series": "desorption of a radical, as the face changes (reaction: SiH₃* → SiH₃(g); crystal: diamond; cover of the other sites: H; other atom's group: H; at a surface C atom)", "what_changes": "the face", "here": "(001)-2×1"}], "method": {"slab": "The slab has 7 atomic layers, and was built at the bulk's r²SCAN+rVV10 lattice constants. Its lowest two layers are held, as is the underside's ending of H on dimers. The top's reconstruction and cover were chosen, and weren't tested against others. For this record DFT relaxed all but the 48 held atoms of the slab's 147 (SiC₁₁₂H₃₄), in a periodic cell of 10.06 by 10.06 Å at 90° (1.01 nm²) that is 22.5 Å high.", "dft": "Plane-wave PAW DFT in our DFT code, with a cutoff of 510 eV (around which the plane waves fade out), a 2×2 mesh of k-points shifted from Γ by 0.5 and 0.5 of a step, Gaussian smearing of 0.02 eV and a dipole correction. Each gas is one molecule in a box, at the same cutoff. Structures were converged on r²SCAN+rVV10's own forces, to 0.03 eV/Å unless a doubt says otherwise, by our optimiser, in which a learned potential only chooses the next point. Each energy is then a single point with a search for lower electronic states, magnetic ones included. The values in HSE06-D3(BJ), rev-vdW-DF2, RPBE and ωB97M-V are such single points on r²SCAN+rVV10's structures, and not those methods' own minima or saddles. RPBE has no dispersion term, so can put a state that dispersion binds, as it does a large adsorbed molecule, far too high. The values on a finer k-mesh are single points on the same structures. VASP 6.6.1 repeated r²SCAN+rVV10's single points, with its own PAW datasets and a cutoff of 600 eV.", "search": "Where a state's sites or forms were searched, that was done with the potential PET-MAD (PET-MAD-S 1.6, learned from r²SCAN without spin), with D3(BJ) added. DFT relaxed the lowest few, and its lowest is given, passing over any that were seen to have split or swapped atoms. A lower form may exist."}, "known_errors": ["Too few measurements were found to check this sort of step. Against the measured barrier to methyl's desorption from GaAs(001), whose face and coverage needn't be ours, r²SCAN+rVV10 was 0.37 eV too low (19% of its size). On the same structures the error was 0.26 eV (13%) in HSE06-D3(BJ), 0.36 eV (18%) in rev-vdW-DF2, 0.74 eV (38%) in RPBE.", "On our structures, mostly of non-metals, VASP's single points repeated 133 of r²SCAN+rVV10's barriers to 0.008 eV on average (1% of their mean size), and 159 reaction energies to 0.012 eV (1%). A finer k-mesh moved such values by under 0.01 eV on average (under 1%), and by 0.17 eV at most.", "Energies are electronic ones, extrapolated to no smearing, with no zero-point, thermal or entropy terms and no spin–orbit coupling. They hold for this slab and coverage, and the slab's size wasn't varied for this case."], "values": [{"quantity": "desorption energy", "definition": "The energy that it takes to break the C–Si bond and carry the radical to the gas, with the surface relaxed before and after. No path between the two was calculated.", "eV": {"r²SCAN+rVV10": 3.46, "HSE06-D3(BJ)": 3.7, "rev-vdW-DF2": 3.58, "RPBE": 2.79, "ωB97M-V": 3.94, "r²SCAN+rVV10 on a finer k-mesh": 3.46, "r²SCAN+rVV10 in VASP": 3.48}, "agreement": "The slab's 4 methods with dispersion agree on the sign, and span 0.48 eV, or 14% of r²SCAN+rVV10's value. RPBE, without dispersion, has the same sign as r²SCAN+rVV10."}], "states": {"about": "All of these are r²SCAN+rVV10's, unless a key names another method. An atom's number is its place in the cell, and a bonded neighbour is any atom within about 1.3 times the sum of the covalent radii, which at a saddle can be a mere contact. Atoms' moments are Hirshfeld's. A slab's gap and edges are those of the whole thin slab at its k-points, surface states and underside included, so they aren't the material's own. Those points omit Γ, so they can overstate even the slab's gap, and serve only to compare states. Where a molecule has no bound empty level, its LUMO is a state of its box. The dipole is the whole cell's, and is positive where its positive end is on top.", "each": [{"state": "the surface before", "formula": "SiC₁₁₂H₃₄", "forms_relaxed_by_dft": 2, "bonded_neighbours_Å": {"C6": "C26 1.56, C22 1.56, C7 1.65, Si144 1.91", "Si144": "H147 1.48, H145 1.48, H146 1.49, C6 1.91"}, "bader_charges_e": {"C6": -0.73, "Si144": 2.77}, "gap_eV": {"r²SCAN+rVV10": 4.56, "HSE06-D3(BJ)": 4.91}, "band_edges_from_the_vacuum_eV": {"r²SCAN+rVV10": {"highest_filled": -4.97, "lowest_empty": -0.41}, "HSE06-D3(BJ)": {"highest_filled": -5.43, "lowest_empty": -0.52}}, "dipole_e_Å": -0.06, "positions_Å": "C6 4.21 3.77 12.23; C7 5.87 3.77 12.18; C22 3.86 2.50 11.40; C26 3.86 5.05 11.40; Si144 3.64 3.78 14.06; H145 2.82 2.59 14.44; H146 4.82 3.79 14.96; H147 2.81 4.95 14.43"}, {"state": "the surface after", "formula": "C₁₁₂H₃₁", "forms_relaxed_by_dft": 2, "bonded_neighbours_Å": {"C6": "C22 1.51, C26 1.51, C7 1.59"}, "bader_charges_e": {"C6": -0.09}, "moments_muB": {"cell": 1.0, "C6": 0.65}, "gap_eV": {"r²SCAN+rVV10": 2.67, "HSE06-D3(BJ)": 3.39}, "band_edges_from_the_vacuum_eV": {"r²SCAN+rVV10": {"highest_filled": -4.39, "lowest_empty": -1.72}, "HSE06-D3(BJ)": {"highest_filled": -4.82, "lowest_empty": -1.44}}, "dipole_e_Å": 0.03, "positions_Å": "C6 4.25 3.77 12.10; C7 5.83 3.77 12.18; C22 3.85 2.50 11.39; C26 3.85 5.04 11.39"}, {"state": "SiH₃ in the gas", "formula": "SiH₃", "bonded_neighbours_Å": {"Si1": "H4 1.48, H2 1.48, H3 1.48"}, "bader_charges_e": {"Si1": 2.07}, "moments_muB": {"molecule": 1.0, "Si1": 0.86}, "homo_lumo_gap_eV": {"r²SCAN+rVV10": 2.72, "HSE06-D3(BJ)": 3.07}}]}, "run_times": ["relaxations with the learned potential PET-MAD and D3(BJ), 2 runs (143 to 147 atoms): 47 to 88 s each on 8 vCPUs (AMD EPYC, Intel Xeon).", "r²SCAN+rVV10 relaxation in our DFT code, with the learned potential PET-MAD choosing the steps, 4 runs (143 to 147 atoms): 108 to 267 s each on 16 vCPUs (AMD EPYC, Intel Xeon).", "r²SCAN+rVV10 single point in our DFT code, with a search for lower electronic states, 6 runs (143 to 147 atoms): 120 to 401 s each on 16 vCPUs (AMD EPYC, Intel Xeon).", "rev-vdW-DF2 single point in our DFT code, with a search for lower electronic states, 2 runs (143 to 147 atoms): 57 to 86 s each on 16 vCPUs (AMD EPYC, Intel Xeon).", "RPBE single point in our DFT code, with a search for lower electronic states, 2 runs (143 to 147 atoms): 58 to 141 s each on 16 vCPUs (Intel Xeon).", "HSE06-D3(BJ) single point in our DFT code, with a search for lower electronic states (147 atoms): 380 s on 16 vCPUs (AMD EPYC).", "ωB97M-V single point in our DFT code, with a search for lower electronic states (147 atoms): 940 s on 16 vCPUs (AMD EPYC).", "HSE06-D3(BJ) single point in our DFT code, with a search for lower electronic states (143 atoms): 19 s on one H100.", "ωB97M-V single point in our DFT code, with a search for lower electronic states (143 atoms): 41 s on one H100.", "r²SCAN+rVV10 relaxation of a molecule in our DFT code, with the learned potential PET-MAD choosing the steps (4 atoms): 36 s on 8 vCPUs (AMD EPYC).", "r²SCAN+rVV10 single point of a molecule in our DFT code, with a search for lower electronic states, 2 runs (4 atoms): 18 to 41 s each on 8 vCPUs (AMD EPYC, Intel Xeon).", "rev-vdW-DF2 single point of a molecule in our DFT code, with a search for lower electronic states (4 atoms): 13 s on 8 vCPUs (AMD EPYC).", "RPBE single point of a molecule in our DFT code, with a search for lower electronic states (4 atoms): 8 s on 8 vCPUs (AMD EPYC).", "HSE06-D3(BJ) single point of a molecule in our DFT code, with a search for lower electronic states (4 atoms): 10 s on 8 vCPUs (AMD EPYC).", "ωB97M-V single point of a molecule in our DFT code, with a search for lower electronic states (4 atoms): 64 s on 8 vCPUs (AMD EPYC)."]}